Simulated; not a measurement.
{"formula": "B2AsP", "space_group": "P-4m2", "property": "point defect", "of": {"defect": "P on B's site"}, "method": {"name": "HSE06 supercell at one k-point, with the atoms held where r²SCAN left them after a search in PBEsol, and corrected for its size", "program": "VASP 6.6.1, with our DFT code for the band gap and the permittivities, and pydefect 0.10.1 for the correction"}, "notes": ["Charges from +2 to −2 were calculated, in a supercell of 68 atoms whose images lie 9.9 Å apart. There, at one mean-value k-point, away from Γ, VASP relaxed 19 defect structures with PBEsol, and then, with r²SCAN, the best at each charge that the defect held. A relaxation stops, often at its first step in the second functional, once it is predicted to gain under 4 meV more in the first or 8 meV in the second, and that gain is counted. One that runs out of steps may have up to 50 meV left. The size correction (after Kumagai and Oba) uses a static permittivity of 9.1 to 9.2 by axis.", "Only the nearest neighbours are listed, so longer bonds may be left out.", "The remaining notes are on the crystal's structure and ground state.", "The gap in r²SCAN is typically 20 to 30% too narrow, by our tests."], "values": {"host_band_gap_eV": 1.8, "stable_charges": [2, 1, 0], "transition_levels": [{"charges": "+2/+1", "above_valence_band_eV": 1.02, "below_conduction_band_eV": 0.79}, {"charges": "+1/0", "above_valence_band_eV": 1.53, "below_conduction_band_eV": 0.27}]}, "structure": {"cell": {"a": 3.293, "c": 4.661}, "sites": [["B", "2g", 0, 0.5, 0.2624], ["As", "1a", 0, 0, 0], ["P", "1c", 0.5, 0.5, 0.5]], "relaxed_in": "r²SCAN", "starting_structure": "a calculated one from the Alexandria database"}, "ground_state": {"method": "r²SCAN", "program": "our DFT code", "energy_above_hull_meV_per_atom": 29, "magnetic_order": "none"}, "notes_on_the_results": {"notes": ["VASP then ran HSE06 on three of the defect's structures and on the perfect cell, with the atoms held. Those are the states that were stable in r²SCAN or might become so, and the hybrid hasn't tested any other charge. The valence-band top is the perfect cell's highest level, moved by r²SCAN's step from its k-point to the true top, and the gap of 1.8 eV is HSE06's by our DFT code.", "As the Fermi level rises through the gap, the defect's charge goes from +2 to +1, then 0. (+2/+1) lies 1.02 eV above the valence-band top and 0.79 eV below the conduction-band bottom. (+1/0) lies 1.53 eV above the valence-band top and 0.27 eV below the conduction-band bottom. No negative state was found to be stable in the gap.", "Counting from the valence-band top, the study from r²SCAN's energies, in the same gap, has (+2/+1) at 0.96 eV; (+1/0) at 1.52 eV.", "At a charge of +2, it has 2 P at 2.17 Å and 2 As at 2.24 Å, where B had 2 P at 1.98 Å and 2 As at 2.05 Å. At a charge of +1, with one unpaired electron and 68% of the atoms' spin on three P, it has 2 P at 2.22 Å and 2 As at 2.25 Å, where B had 2 P at 1.98 Å and 2 As at 2.05 Å. At a charge of 0, it has 2 As at 2.27 Å and 2 P at 2.26 Å, where B had 2 P at 1.98 Å and 2 As at 2.05 Å."], "on_the_method": {"known_error": "This sort of defect wasn't checked systematically, but donors' levels deeper than 0.1 eV were 0.3 eV from measured ones on average, and anion vacancies' 0.5 eV."}}, "run_times": {"this_property": ["Our DFT code, r²SCAN single point (4 atoms, 245 k-points): 5 s on 4 vCPUs (Intel Xeon).", "Our DFT code, HSE06 single point with band energies (4 atoms, 256 k-points, bands at 3 k-points): 16 s on 16 vCPUs (Intel Xeon).", "Our DFT code, r²SCAN single point with band energies (4 atoms, 567 k-points, bands at 4 k-points): 7 s on 4 vCPUs (Intel Xeon).", "Our DFT code, r²SCAN DFPT Γ-point phonons, permittivity and Born charges with their ground state (4 atoms, 490 k-points, 1,690-point k-mesh for the density and further k-points of its own for the field's response): 53 s on 4 vCPUs (AMD EPYC).", "pydefect, finite-size charge corrections, 19 runs: 2 to 3 s each on 4 vCPUs (AMD EPYC), summing to 46 s.", "Its runs, timed or not, include those on the perfect crystal, and the semilocal search for the defect's structures."]}}